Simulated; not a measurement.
{"formula": "Mn3Cr3V2O16", "space_group": "P1", "property": "band gap and magnetic moments under pressure", "method": {"name": "r²SCAN+U (U = 1.7 eV on Mn, 1 eV on Cr and 1 eV on V), from cells of slightly less and more volume with the shape and atoms relaxed, at 0 K", "program": "dft", "known_error": "In our tests of r²SCAN on nine mostly stiff crystals without moments, the gap's dE/d ln V was on average 1.0 eV from the measured one and its dE/dP 7 meV per GPa, though a soft crystal's error per GPa can be many times that, and those tests say nothing of a magnet's slopes."}, "notes": ["The remaining notes are on the crystal's structure and ground state.", "In our tests on oxides, the gap in r²SCAN with a U missed measured ones by 0.5 eV on average, and was about as often too wide as too narrow.", "r²SCAN+U can choose the wrong magnetic order, or give one to a crystal that really has none."], "caution": "Some of these results are doubtful; see the notes after them.", "values": {"gap_slope_with_pressure_meV_per_GPa": -17.2, "gap_slope_with_log_volume_eV": 2.16, "least_direct_gap_slope_with_log_volume_eV": null, "log_moment_slope_with_log_volume": 0.43, "hydrostatic_bulk_modulus_GPa": 125}, "structure": {"cell": {"a": 5.753, "b": 5.76, "c": 8.729, "alpha": 89.15, "beta": 89.69, "gamma": 60.43}, "sites": [["Mn", "1a", 0, 0, 0], ["Mn", "1a", 0.1724, 0.1834, 0.5055], ["Mn", "1a", 0.6616, 0.1825, 0.5049], ["Cr", "1a", 0.0135, 0.505, 0.0155], ["Cr", "1a", 0.4909, 0.5141, 0.9985], ["Cr", "1a", 0.6622, 0.6924, 0.5028], ["V", "1a", 0.1661, 0.6904, 0.2945], ["V", "1a", 0.5014, 0.0072, 0.7931], ["O", "1a", 0.0049, 0.0076, 0.3866], ["O", "1a", 0.0087, 0.5279, 0.3871], ["O", "1a", 0.1493, 0.6821, 0.8907], ["O", "1a", 0.1859, 0.1667, 0.888], ["O", "1a", 0.3003, 0.8273, 0.1258], ["O", "1a", 0.3029, 0.3942, 0.1348], ["O", "1a", 0.3478, 0.8825, 0.6303], ["O", "1a", 0.3535, 0.3101, 0.6263], ["O", "1a", 0.4815, 0.5282, 0.3841], ["O", "1a", 0.4916, 0.033, 0.3923], ["O", "1a", 0.6579, 0.1695, 0.8855], ["O", "1a", 0.6581, 0.6973, 0.8836], ["O", "1a", 0.7834, 0.8832, 0.6294], ["O", "1a", 0.8358, 0.3433, 0.6035], ["O", "1a", 0.8378, 0.34, 0.0945], ["O", "1a", 0.8757, 0.8253, 0.1307]], "relaxed_in": "r²SCAN+U (U = 1.7 eV on Mn, 1 eV on Cr and 1 eV on V)", "starting_structure": "a calculated one from the Alexandria database"}, "ground_state": {"method": "r²SCAN+U", "program": "dft", "energy_above_hull_meV_per_atom": 99, "band_gap_eV": 0.59, "magnetic_order": "ferromagnetic"}, "notes_on_the_results": {"notes": ["With 2% less and more volume (steps of 0.02 in ln V), and the shape and atoms relaxed, in the same magnetic order, the pressure changes by +2.65 and −2.37 GPa, which is a bulk modulus of 125 GPa. Each 1% of volume changes a by 0.29%, b by 0.27% and c by 0.44%, and the angles too.", "The r²SCAN+U gap changes by −46 meV when squeezed and by +40 meV when stretched, so dE/d ln V is 2.16 eV and dE/dP is −17.2 meV per GPa.", "The least direct gap changes by −50 meV when squeezed and by +31 meV when stretched. Those make no single slope. The squeezed side alone gives a dE/d ln V of 2.48 eV and the stretched side 1.54, and neither counts as a result.", "The integral of the spin density's size, which is 0.81 μB per atom, changes by −0.85% when squeezed and by +0.86% when stretched, so d ln m/d ln V is 0.43. The net moment doesn't change."]}, "run_times": {"this_property": ["r²SCAN+U relaxation in a fixed cell, 9 runs (24 atoms, 196 k-points, spin-polarised): from 2.0 min (1 step) to 9.5 min (6 steps) on 16 vCPUs (Intel Xeon), summing to 54 min.", "r²SCAN+U single point with band energies, 3 runs (24 atoms, 196 k-points, bands at 98 k-points, spin-polarised): 1.8 to 2.1 min each on 16 vCPUs (Intel Xeon), summing to 5.7 min.", "Together these used 16 vCPU-hours."]}}